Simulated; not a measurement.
{"formula": "CdBeSe2", "space_group": "Cm", "property": "band gap", "method": {"name": "HSE06, without phonons or spin–orbit coupling, but for the values that name the coupling", "program": "dft", "known_error": "In our tests on 150 semiconductors to which it gave 1 to 4 eV, HSE06 missed the measured gap by 0.3 eV on average, and was up to about 1 eV too narrow in ionic ones."}, "notes": ["In our tests on 16 gaps under 4 eV, HSE06 with the coupling was 0.2 eV narrower than measured on average, and it can be 1 eV narrower in an ionic crystal."], "structure": {"cell": {"a": 13.064, "b": 3.915, "c": 7.059, "beta": 98.6}, "sites": [["Cd", "2a", 0, 0, 0], ["Cd", "2a", 0.2383, 0, 0.7205], ["Be", "2a", 0.4878, 0, 0.471], ["Be", "2a", 0.7481, 0, 0.2425], ["Se", "2a", 0.2039, 0, 0.0798], ["Se", "2a", 0.4415, 0, 0.7605], ["Se", "2a", 0.6611, 0, 0.4945], ["Se", "2a", 0.9221, 0, 0.3238]], "relaxed_in": "r²SCAN", "starting_structure": "a calculated one from the Alexandria database"}, "values": {"band_gap_eV": 2.46, "gap_type": "direct", "valence_top_at": "Γ", "conduction_bottom_at": "Γ", "least_direct_gap_eV": 2.46, "band_gap_with_spin_orbit_eV": 2.4}, "ground_state": {"method": "r²SCAN", "program": "dft", "energy_above_hull_meV_per_atom": 55, "band_gap_eV": 2.03, "magnetic_order": "none"}, "notes_on_the_results": {"notes": ["The gap with spin–orbit coupling is HSE06's, less the 0.06 eV that the coupling takes from the gap in r²SCAN on this structure."]}, "run_times": {"this_property": ["HSE06 single point with band energies (8 atoms, 64 k-points, bands at 3 k-points): 32 s on 16 vCPUs (AMD EPYC).", "r²SCAN+SOC single point with band energies (8 atoms, 60 k-points, with a search for the band edges over many further k-points): 28 s on 16 vCPUs (AMD EPYC).", "Together these used 16 vCPU-minutes.", "Of these, the runs added for a study of the band edges with spin–orbit coupling (methods run: r²SCAN+SOC) used 7.5 vCPU-minutes.", "A calculation may also rest on runs that weren't added for it."]}}